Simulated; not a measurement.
{"material": "amorphous Zr₇₉Ba₂₁ oxide", "nominal_atomic_percent": {"Ba": 7.53, "O": 64.16, "Zr": 28.32}, "how_its_cells_were_made": "The learned potential PET-MAD-S 1.6 cooled 6 melts of about 99 atoms (starting temperature 3900 to 4200 K) at 85 to 93 K/ps, with its pressure corrected to DFT's, to 45% of their starting temperature, and then to 300 K in a few ps. VASP, in r²SCAN+rVV10 without spin, then relaxed each glass's atoms and volume at 0 K. Springs kept the hot anions from pairing. So fast a quench leaves more disorder than a real glass has, and the composition may really crystallise or unmix.", "cell": "Number 6 of 6. One cell's values scatter about the glass's.", "atoms_in_the_cell": {"Ba": 8, "O": 64, "Zr": 28}, "structure": {"method": "A learned potential's quench, last relaxed in r²SCAN+rVV10 by our DFT code.", "cubic_cell_side_angstrom": 11.274, "positions_angstrom": {"Ba": [[2.76, 10.64, 10.39], [4.77, 5.51, 2.73], [1.13, 2.91, 8.36], [5.57, 5.07, 7.03], [1.75, 7.2, 8.22], [8.69, 4.7, 3.77], [10.76, 5.65, 11.2], [10.16, 1.66, 0.98]], "O": [[6.91, 7.16, 10.88], [0.82, 3.34, 11.25], [8.68, 3.54, 11.09], [1.08, 0.77, 4.72], [0.15, 4.25, 2.79], [5.22, 5.45, 0.2], [8.38, 8.81, 4.28], [4.95, 0.07, 0.82], [6.34, 7.78, 2.52], [6.61, 3.79, 1.75], [9.72, 2.21, 8.59], [5.0, 11.08, 9.2], [10.38, 4.92, 5.82], [7.37, 0.98, 1.73], [0.18, 0.46, 7.2], [3.81, 3.17, 0.81], [8.43, 0.64, 10.23], [9.46, 9.4, 8.39], [10.62, 9.73, 5.28], [1.34, 3.49, 5.68], [6.81, 9.73, 0.87], [5.74, 2.25, 6.05], [6.63, 6.13, 4.81], [8.52, 6.04, 1.46], [5.99, 2.07, 10.72], [11.27, 5.25, 8.57], [3.77, 5.61, 9.31], [2.7, 4.28, 3.59], [9.24, 9.38, 1.9], [6.45, 4.27, 9.57], [1.99, 6.6, 5.36], [9.32, 8.19, 10.82], [10.58, 6.74, 4.02], [9.33, 2.35, 5.27], [2.19, 5.87, 1.28], [3.42, 1.51, 5.91], [0.05, 7.83, 1.61], [11.14, 10.97, 10.18], [3.92, 8.5, 8.94], [2.71, 0.64, 8.18], [7.97, 3.76, 7.37], [3.21, 10.56, 4.48], [6.83, 1.37, 8.2], [1.83, 1.8, 2.48], [4.69, 8.08, 5.81], [4.88, 10.83, 6.61], [6.9, 9.5, 9.37], [5.81, 10.09, 3.6], [4.11, 8.12, 0.41], [1.3, 8.96, 3.52], [2.93, 10.01, 1.67], [3.69, 7.91, 3.04], [9.68, 0.28, 3.42], [7.03, 9.03, 6.47], [7.17, 0.63, 4.65], [1.31, 8.46, 10.84], [8.88, 0.05, 6.68], [4.52, 1.83, 3.35], [9.0, 7.16, 7.2], [6.18, 7.24, 8.4], [2.09, 9.21, 6.64], [8.68, 5.8, 9.5], [3.97, 3.04, 8.55], [0.29, 10.69, 1.58]], "Zr": [[6.52, 11.17, 10.59], [9.03, 9.13, 6.39], [5.44, 9.29, 7.88], [4.69, 1.33, 7.78], [6.42, 8.06, 4.66], [5.09, 0.47, 4.78], [9.55, 5.21, 7.59], [1.84, 3.78, 1.58], [2.87, 8.37, 4.92], [10.87, 9.35, 0.2], [7.88, 2.69, 9.42], [7.7, 1.85, 6.36], [7.91, 7.97, 1.19], [10.52, 8.56, 3.47], [8.14, 7.75, 9.12], [2.13, 7.85, 1.52], [1.74, 11.0, 2.89], [4.91, 7.07, 10.11], [2.47, 2.48, 4.4], [7.87, 10.83, 3.01], [7.31, 5.02, 0.15], [10.37, 0.66, 5.28], [4.94, 9.4, 1.82], [9.9, 0.15, 8.69], [2.07, 11.17, 6.46], [4.57, 3.87, 10.29], [5.56, 2.03, 1.54], [0.73, 5.17, 4.6]]}}, "density": {"method": "The volume that VASP's r²SCAN+rVV10 gave after the learned potential's quench.", "known_error": "It was 4% from the measured density (root mean square) in 45 oxide glasses and dense films.", "g_per_cm3": 5.42}, "thermal_conductivity": {"method": "Calculated by the harmonic theory of Allen and Feldman, in r²SCAN+rVV10 without spin, by our plane-wave PAW DFT code. That relaxed the cell's atoms again at its volume, to 0.003 eV/Å, and found its force constants by perturbation theory, at 500 eV and Γ. They were interpolated to 4×4×4 wavevectors, with the long-ranged forces of the Born charges. A mode's diffusivity sums its couplings to the others by the heat flux, and we gave that sum's delta function a Gaussian's standard deviation of 1 meV, which is four spacings of the lower half of the modes. The modes have Bose–Einstein statistics, and the structure is frozen at every temperature. Anharmonicity, the long free paths of sound waves, any electrons' heat and a film's interfaces are left out.", "known_error": "It usually reads low, and it failed its check on films. For about 55 bulk oxide glasses at room temperature, it gave a median 0.8 of the measured value, and 0.65 to 1.1 for eight in ten. About a quarter of those were measured as diffusivities, which we multiplied by our own heat capacities. For 19 oxide and nitride films the median was 0.8 too, but that range was 0.5 to 1.6, and it predicted the changes between one laboratory's films no better than assuming none. In–Zn and In–Ga–Zn oxides read 0.45 to 0.75, and no oxide of Hf or Zr could be checked. Other temperatures are nearly unchecked, and the cold values can be much lower still, as Si₃N₄'s was at 100 K.", "at_300_k_w_per_m_k": 0.799, "along_x_y_and_z_at_300_k_w_per_m_k": [0.794, 0.809, 0.794], "by_temperature_w_per_m_k": {"100 K": 0.399, "150 K": 0.557, "200 K": 0.668, "250 K": 0.745, "300 K": 0.799, "400 K": 0.864, "500 K": 0.899, "600 K": 0.92}}, "dielectric_response": {"method": "Perturbation theory in r²SCAN+rVV10 by our DFT code, on a shifted 2×2×2 mesh, with the ions' part from the harmonic modes at Γ. One soft mode can dominate that part in a cell.", "known_error": "These weren't themselves checked against measurements. In 356 oxide cells both constants were a median 2% above those of a method in VASP, whose static constant erred by about 25% against measured oxides. That one was 1.6 to 1.8 times too high for five of nine films with much La or Zr, and only 0.4 to 0.6 of the four highest measured constants, those of Nb₂O₅, SrTa₂O₆, LaLuO₃ and a bismuth borate.", "electronic_dielectric_constant": 4.24, "static_dielectric_constant": 20.3, "mean_born_charges_e": {"Ba": 2.85, "O": -2.52, "Zr": 4.95}}, "run_times": ["r²SCAN+rVV10 relaxation, perturbation theory with a field and Allen–Feldman sums in our DFT code (100 atoms): 524 s on 16 vCPUs (AMD EPYC)."]}